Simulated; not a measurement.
{"formula": "EuAu2AlSi", "space_group": "P4/nmm", "property": "Mössbauer parameters", "of": {"nucleus": "197Au"}, "method": {"name": "r²SCAN", "program": "dft", "known_error": "Those of linear gold(I) were 11 to 38% too small, and those of square-planar gold(III) up to 1.9 mm/s off, most of all where the measured one is near zero. These runs use the DFT code's usual PAW data, as the ground state did."}, "notes": ["The hyperfine field rests on the calculated magnetic order, leaves out its orbital and dipolar parts, which can be as large, and isn't given as a value. It has hardly been tested at this nucleus, and may be several times off.", "Spin–orbit coupling is left out, which can move the gradients at and beside Eu and Au. In our tests it moved some heavy elements' by next to nothing, and Bi's in Bi₂Se₃ by over half.", "The gradients are those of the magnetic state, whose order, uneven filling of the orbitals or slight distortion can give a site a gradient or an asymmetry that the structure's symmetry forbids.", "The line was fitted to shifts from −1.47 to +2.45 mm/s, so one outside that range may be further off.", "The remaining notes are on the crystal's structure and ground state.", "r²SCAN puts Eu's filled 4f levels too high, which narrows the gap of a compound of divalent Eu or closes it, and its volume can be 5% too small.", "r²SCAN can choose the wrong magnetic order in a metal."], "caution": "Some of these results are doubtful; see the notes after them.", "structure": {"origin_choice": 2, "cell": {"a": 4.344, "c": 10.501}, "sites": [["Eu", "2c", 0.25, 0.25, 0.2406], ["Au", "2a", 0.75, 0.25, 0], ["Au", "2c", 0.25, 0.25, 0.6346], ["Al", "2b", 0.75, 0.25, 0.5], ["Si", "2c", 0.25, 0.25, 0.8671]], "relaxed_in": "r²SCAN", "starting_structure": "a guess, made by putting other elements into another crystal's structure, and relaxing or resizing it with learned potentials"}, "values": {"sites": {"Au1": {"isomer_shift_mm_per_s": null, "quadrupole_splitting_mm_per_s": -0.75, "Vzz_1e21_V_per_m2": -7.04, "asymmetry": 0.05, "Vzz_axis": "along c", "contact_hyperfine_field_T": null}, "Au2": {"isomer_shift_mm_per_s": null, "quadrupole_splitting_mm_per_s": -0.14, "contact_hyperfine_field_T": null}}}, "ground_state": {"method": "r²SCAN", "program": "dft", "energy_above_hull_meV_per_atom": 0, "magnetic_order": "antiferromagnetic"}, "notes_on_the_results": {"notes": ["The parameters are for atoms at rest. Velocities are for the γ ray of 77.3 keV. The splitting has the sign of eQVzz, for the ground level's tabulated quadrupole moment Q of +547 mb (Stone, IAEA, INDC(NDS)-0833, 2021). A site's number counts its element's sites in the structure's order.", "At Au1 the isomer shift comes out as +2.74 mm/s.", "At Au1, a coarser mesh of k-points changes the quadrupole splitting by 0.04 mm/s.", "At Au1 the calculation gives a contact hyperfine field of zero.", "At Au2 the isomer shift comes out as +5.29 mm/s.", "At Au2, a coarser mesh of k-points changes the quadrupole splitting by 0.04 mm/s.", "So its gradient, in 10²¹ V/m², isn't given as a value: Vzz = −1.29 along c (towards a neighbouring Si) and η = 0.46.", "At Au2 the calculation gives a contact hyperfine field of size 12.0 T.", "By Löwdin's projections in the DFT code, Au1's d orbitals hold 9.57 electrons, and dxy + dx²−y² − (dxz + dyz)/2 − dz² is +0.03, with z along the axis of Vzz; Au2's d orbitals hold 9.52 electrons, and dxy + dx²−y² − (dxz + dyz)/2 − dz² is +0.03, with z along the axis of Vzz. These counts move charge from anions to cations, so they compare only between sites with like neighbours, and to about 0.03 electron. A positive imbalance makes Vzz more positive, but uneven p orbitals, which aren't counted, often outweigh it.", "The isomer shift is against a source in Pt, from the density at the nucleus by a straight line that is fitted to the measured shifts of 12 sites. It misses those by nearly a fifth of their range, so the shift isn't given as a value.", "The remaining notes are on the crystal's structure and ground state.", "Spin–orbit coupling takes the ground state's density of states at the Fermi level from 0.50 to 0.67 per eV per atom. So large a change may come from a sharp peak, and is then unreliable."]}, "run_times": {"this_property": ["r²SCAN single point with electric field gradients (20 atoms, 486 k-points, spin-polarised): 1.8 min on 16 vCPUs (Intel Xeon).", "r²SCAN single point with electric field gradients on a coarser k-mesh as a check (20 atoms, 216 k-points, spin-polarised): 3.8 min on 4 vCPUs (Intel Xeon).", "r²SCAN single point (20 atoms, 216 k-points, spin-polarised): 85 s on 16 vCPUs (Intel Xeon).", "Together these used 66 vCPU-minutes."]}}